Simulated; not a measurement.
{"formula": "CaScAu2", "space_group": "P4/mmm", "property": "electric field gradients and quadrupole couplings", "method": {"name": "r²SCAN", "program": "dft", "known_error": "These runs use's own PAW data, which differ from the ground state's."}, "notes": ["The gradients are for atoms at rest. Vzz is the tensor's principal value of largest size. A coupling is the size of eQVzz/h, for the isotope's tabulated quadrupole moment Q (Stone, IAEA, INDC(NDS)-0833, 2021).", "Spin–orbit coupling is left out, which can move the gradients at and beside Au. In our tests it moved some heavy elements' by next to nothing, and Bi's in Bi₂Se₃ by over half."], "caution": "Some of these results are doubtful; see the notes after them.", "values": {"sites": {"Ca": {"Vzz_1e21_V_per_m2": -1.84, "asymmetry": 0.0, "isotope": "43Ca", "quadrupole_coupling_size_MHz": 1.82, "highest_NQR_line_MHz": 0.39}, "Sc": {"Vzz_1e21_V_per_m2": 0.9, "asymmetry": 0.0, "isotope": "45Sc", "quadrupole_coupling_size_MHz": 4.78, "highest_NQR_line_MHz": 1.02}, "Au": {"Vzz_1e21_V_per_m2": -5.35, "asymmetry": 0.0, "Vzz_axis": "along c (towards a neighbouring Au)", "isotope": "197Au", "quadrupole_coupling_size_MHz": 70.7, "highest_NQR_line_MHz": 35.4}}}, "structure": {"cell": {"a": 3.458, "c": 7.15}, "sites": [["Ca", "1a", 0, 0, 0], ["Sc", "1b", 0, 0, 0.5], ["Au", "2h", 0.5, 0.5, 0.2869]], "relaxed_in": "r²SCAN", "starting_structure": "a guess, made by putting other elements into a known structure and scaling its cell"}, "ground_state": {"method": "r²SCAN", "program": "dft", "energy_above_hull_meV_per_atom": 17, "magnetic_order": "none"}, "notes_on_the_results": {"notes": ["By Löwdin's projections in the DFT code, Au's d orbitals hold 9.64 electrons, and dxy + dx²−y² − (dxz + dyz)/2 − dz² is 0.00, with z along the axis of Vzz. These counts move charge from anions to cations, so they compare only between sites with like neighbours, and to about 0.03 electron. A positive imbalance makes Vzz more positive, but uneven p orbitals, which aren't counted, often outweigh it.", "The gradient at Au is less sure than the known error says. Those of linear gold(I) were 11 to 38% too small, and those of square-planar gold(III) up to 1.9 mm/s off, most of all where the measured one is near zero.", "At Ca and Sc, a coarser mesh of k-points may change the gradient by up to a quarter, or by 0.04 × 10²¹ V/m² where it is small.", "The remaining notes are on the crystal's structure and ground state.", "Spin–orbit coupling takes the ground state's density of states at the Fermi level from 0.67 to 0.53 per eV per atom."]}, "run_times": {"this_property": ["r²SCAN single point with electric field gradients (4 atoms, 11,264 k-points): 97 s on 4 vCPUs (Intel Xeon).", "r²SCAN single point with electric field gradients on a coarser k-mesh as a check (4 atoms, 4,624 k-points): 50 s on 4 vCPUs (Intel Xeon).", "r²SCAN single point (4 atoms, 2,400 k-points): 18 s on 4 vCPUs (AMD EPYC).", "Together these used 11 vCPU-minutes."]}}